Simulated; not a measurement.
{"formula": "ScB9N", "space_group": "R-3m", "property": "dilute substitutional solute", "of": {"solute": "Cu"}, "method": {"name": "r²SCAN supercell, relaxed in a fixed cell and corrected for its strain", "program": "dft", "known_error": "In pure non-magnetic metals, plain r²SCAN missed 22 measured heats of solution by 0.13 eV on average and up to 0.5, 32 changes of volume by 0.6 Å³ and up to 3.8, with transition metals' the worst, and 18 bindings with a vacancy by 0.07 eV and up to 0.2, and all three heats at saturation were 0.3 to 0.7 eV too high; no compound was checked."}, "notes": ["One atom of Cu took the place of one of Sc or B or N in a supercell of 88 atoms that repeats every 9.2 Å, and the atoms were relaxed in the fixed cell. Each of five unlike sites was calculated.", "An element's sites are numbered in the order in which the structure lists them."], "caution": "Some of these results are doubtful; see the notes after them.", "structure": {"cell": {"a": 5.455, "c": 20.23}, "sites": [["Sc", "6c", 0, 0, 0.1967], ["B", "18h", 0.1081, 0.8919, 0.0678], ["B", "18h", 0.1086, 0.8914, 0.5351], ["B", "18h", 0.1565, 0.8435, 0.6816], ["N", "6c", 0, 0, 0.3043]], "relaxed_in": "r²SCAN", "starting_structure": "a guess, made by putting other elements into another crystal's structure, and relaxing or resizing it with learned potentials"}, "values": {"replaces": "Sc", "heat_of_solution_from_its_element_eV": 0.06, "chemical_potential_of_the_replaced_atom_for_that_heat_from_its_element_eV": -3.3, "heat_of_solution_at_saturation_eV": 0.06, "change_of_volume_Å3_per_solute_atom": -0.2}, "ground_state": {"method": "r²SCAN", "program": "dft", "energy_above_hull_meV_per_atom": 0, "magnetic_order": "none"}, "notes_on_the_results": {"notes": ["Its heat of solution on Sc is 0.06 eV, counted from fcc Cu (space group Fm-3m). That is for the growth of the host that favours the solute most, with a chemical potential, counted from the element at 0 K, of −3.30 eV for Sc, in equilibrium with elemental B and solid BN from the Materials Project. The heat would be 2.78 eV on B2, 2.93 eV on B1, 3.69 eV on B3 and 3.83 eV on N, in the growth that favours each. So those differences needn't be site preferences. The Cu prefers the site of Sc to that of B2 by 2.82 eV where the host is grown poorest in Sc, the site of Sc to that of B2 by 1.93 eV where it is poorest in B, and the site of Sc to that of B2 by 2.15 eV where it is poorest in N. None of the compounds of Cu that were calculated would form first in that growth, so the heat at saturation is the same. The higher the heat at saturation, the less dissolves.", "With the Cu on Sc, relaxing moves the nearest atoms: 1 N by 0.07 Å inwards; 3 B by 0.03 Å inwards on average. The Cu ends 0.75 Å off the site, and as nearest neighbours has 1 N at 2.13 Å and 7 B at 2.29 to 2.49 Å. By the cell's stress and the host's bulk modulus, each atom of Cu would hardly change the crystal's volume, by −0.2 Å³. The Cu has next to no moment.", "On B2 the Cu would change the volume by +9.0 Å³, and has 5 B at 1.82 to 2.03 Å. On B1 it would change the volume by +10.2 Å³, and has 6 B at 1.80 to 1.99 Å. On B3 it would change the volume by +10.0 Å³, and has 1 N at 1.80 Å and 5 B at 1.96 to 2.01 Å. On N it would change the volume by +6.9 Å³, ends 1.39 Å off the site, and has 9 B at 1.97 to 2.24 Å.", "No site between the atoms was calculated. Each cell was relaxed again after the Cu had been pushed 0.3 Å off its place, so that no symmetry could hold it. That lowered the cell's energy by 0.07 eV for the lone Cu on Sc, and the results above are for that form. A lower form may still have been missed. Zero-point motion and the entropy of vibrations are left out."]}, "run_times": {"this_property": ["Choice of a supercell: 2 s on 16 vCPUs (AMD EPYC).", "r²SCAN single point, 15 runs: from 11 s (22 atoms, 972 k-points) to 6.1 min (88 atoms, 243 k-points) on 16 vCPUs, summing to 24 min.", "r²SCAN relaxation in a fixed cell, 17 runs (88 atoms, 3×3×3 k-mesh): from 15 s (6 steps) to 2.2 min (spin-polarised, 6 steps) on 16 vCPUs, summing to 18 min.", "Together these used 11 vCPU-hours.", "Its runs, timed or not, include those on the perfect crystal, but not any shared ones behind its elements' energies and its competing phases."]}}